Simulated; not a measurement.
{"formula": "YMgAlGe2", "space_group": "P3m1", "property": "Bader charges", "method": {"name": "r²SCAN, with Bader's analysis of the density", "program": "our DFT code", "known_error": "In our tests on over 100 crystals, our DFT code's and VASP's mean charges of an element differed by 0.01 e in the median, and by about 0.3 e at most, in perchlorates, where our DFT code's match a calculation with all the electrons."}, "notes": ["Sites are numbered by element in the order of the structure's list, and are given only where an element's atoms differ by 0.05 e or more.", "A Bader charge is not an oxidation state: in a salt it's usually smaller, and in an alloy it also counts how the atoms share the space.", "Our own script averages the atoms' charges, and gives any maximum of the density on a bond between two like atoms of a non-metal or metalloid to those atoms.", "Electrons between the atoms, as in an electride, count as an atom's unless the density has a maximum there."], "structure": {"cell": {"a": 4.263, "c": 6.914}, "sites": [["Y", "1a", 0, 0, 0], ["Mg", "1b", "1/3", "2/3", 0.3571], ["Al", "1c", "2/3", "1/3", 0.6202], ["Ge", "1b", "1/3", "2/3", 0.7494], ["Ge", "1c", "2/3", "1/3", 0.2396]], "relaxed_in": "r²SCAN", "starting_structure": "a calculated one from the Materials Project"}, "values": {"mean_charges_e": {"Y": 1.73, "Mg": 1.57, "Al": 1.54, "Ge": -2.42}, "charges_of_unlike_sites_e": {"Ge1": -2.37, "Ge2": -2.47}, "mean_basin_volumes_Å3": {"Y": 16.5, "Mg": 6.3, "Al": 11.4, "Ge": 37.3}}, "ground_state": {"method": "r²SCAN", "program": "our DFT code", "energy_above_hull_meV_per_atom": 0, "magnetic_order": "none"}, "run_times": {"this_property": ["Our DFT code, r²SCAN single point with Bader charges (5 atoms, 972 k-points): 17 s on 4 vCPUs (AMD EPYC)."]}}